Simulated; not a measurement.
{"formula": "HgIn2Te4", "space_group": "I-4", "property": "relaxed structure and ground state", "method": {"name": "LAK", "program": "VASP 6.6.1", "in_general": "The crystal is relaxed with density functional theory in VASP, a plane-wave PAW code, using LAK, a meta-GGA functional, with spin. DFT starts from a learned potential's guess (PET-MAD or PET-OMat) where that lies near the starting structure, and from the starting structure too where the guess goes far. A few collinear magnetic orders are tried wherever a moment survives, and the relaxation keeps the starting symmetry unless such an order lowers it. All this is at 0 K, for perfectly ordered crystals, without zero-point energy, spin–orbit coupling, a Hubbard U or long-range dispersion forces. VASP gives the energies, forces and stresses, and our own optimiser moves the atoms and the cell, with the stress corrected for the finite cutoff.", "caveats": ["Spin–orbit coupling, which is left out, may narrow this gap. In our tests on 257 tellurides, pooled over methods from PBE and r²SCAN to hybrids and G₀W₀, it took 0.2 eV off the gap in the median, and up to 0.6.", "Two orderings of Hg and In have been reported. This is the one in I-4, and the one in I-42m is calculated apart."]}, "structure": {"cell": {"a": 6.495, "c": 12.839}, "sites": [["Hg", "2a", 0, 0, 0], ["In", "2b", 0, 0, 0.5], ["In", "2c", 0, 0.5, 0.25], ["Te", "8g", 0.227, 0.2658, 0.6362]], "relaxed_in": "LAK", "starting_structure": "a measured one from the Crystallography Open Database", "before_relaxation": {"space_group": "I-4", "cell": {"a": 6.186, "c": 12.37}, "sites": [["Hg", "2a", 0, 0, 0], ["In", "2b", 0, 0, 0.5], ["In", "2c", 0, 0.5, 0.25], ["Te", "8g", 0.23, 0.27, 0.635]]}}, "values": {"volume_Å3_per_atom": 38.69, "density_g_per_cm3": 5.77, "formation_energy_eV_per_atom": -0.389, "band_gap_eV": 0.92, "least_direct_gap_eV": 0.92, "magnetic_order": "none"}, "measured": ["Measured at an unlisted temperature: a = 6.186 Å and c = 12.370 Å (Hahn et al., Zeitschrift für anorganische und allgemeine Chemie 279, 241, 1955; COD 1537380). The relaxed volume is 14.4% larger. In the measured cell, the relaxed fractional coordinates put every atom within 0.04 Å of its measured place."], "notes_on_the_results": {"notes": ["Relaxed HgIn₂Te₄: space group I-4, 7 atoms in the primitive cell, 38.69 Å³ per atom, 5.77 g/cm³", "Neighbours: Hg has 4 Te at 2.92 Å [HgTe₄ tetrahedron]. In1 has 4 Te at 2.87 Å [InTe₄ tetrahedron, angles 105 to 112°]. In2 has 4 Te at 2.87 Å [InTe₄ tetrahedron, angles 105 to 119°]. Te has 2 In at 2.87 Å and 1 Hg at 2.92 Å.", "Formation energy: −0.389 eV per atom, from fcc Hg (space group Fm-3m, not its usual form), tetragonal In (space group I4/mmm) and trigonal Te (space group P3_121).", "Magnetism: no moments survive from a start with parallel spins.", "Band gap (LAK): 0.92 eV, direct, at Γ. Spin–orbit coupling, which is left out, may narrow this gap. In our tests on 257 tellurides, pooled over methods from PBE and r²SCAN to hybrids and G₀W₀, it took 0.2 eV off the gap in the median, and up to 0.6."]}, "run_times": {"this_calculation": ["VASP, LAK single point, 2 runs (7 atoms): 2.4 min (16 k-points, spin-polarised, light settings) and 3.5 min (128 k-points) on 4 vCPUs (Intel Xeon).", "The learned potential PET-OMat, finite-difference Hessian to precondition DFT's relaxation, 3 runs (7 atoms): 9 to 11 s each on 4 vCPUs (Intel Xeon), summing to 29 s.", "VASP, LAK relaxation, 2 runs (7 atoms): 6.1 min (32 k-points, 4 steps) and 6.3 min (16 k-points, 5 steps) on 4 vCPUs (Intel Xeon).", "VASP, LAK relaxation (7 atoms, 75 k-points, 3 steps): 3.2 min on 16 vCPUs (Intel Xeon).", "VASP, LAK single point with band energies (7 atoms, 75 k-points, bands at 83 k-points): 3.8 min on 16 vCPUs (AMD EPYC).", "Together these used 3.1 vCPU-hours."]}}